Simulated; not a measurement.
{"formula": "Zn3In2Te6", "space_group": "R3", "property": "dielectric response", "method": {"name": "r²SCAN perturbation theory for the field, and r²SCAN+rVV10 finite displacements for the vibrations, at 0 K", "program": "dft", "known_error": "In our tests against measurements, in r²SCAN, electronic permittivities of main-group and closed-shell compounds were typically 4% too high (65 crystals), and static ones under 20 were 4% off (85, mostly measured at room temperature)."}, "notes": ["In our tests on crystals that have gaps under 1.5 eV and no Pb or Bi, the electronic permittivity was up to 40% off.", "The indices and the reflectance, at normal incidence, hold well below the gap and above the vibrations, and the polarisability is by Clausius and Mossotti's relation. A single permittivity is a mean over directions, and the single index and the reflectance follow from the mean electronic permittivity. The principal indices are listed lowest first, and the birefringence is their spread.", "Tensors have x along a and y in the plane of a and b, and a Born tensor is that of the atom at its site's listed position, with a row for each direction of the field. An element's sites are numbered in the structure's order.", "The listed frequencies are harmonic, at Γ and transverse, with each degenerate set given once. Stability away from Γ wasn't calculated.", "The static permittivity is for a cell that keeps its shape, so it leaves out any part from a piezoelectric strain.", "The values leave out spin–orbit coupling.", "The remaining notes are on the crystal's structure and ground state.", "The gap in r²SCAN+rVV10 is typically 20 to 30% too narrow, by our tests.", "With spin–orbit coupling a gap in r²SCAN+rVV10 is usually too narrow, so it needn't be nearer the real one than the gap without."], "caution": "Some of these results are doubtful; see the notes after them.", "values": {"static_permittivity": 11.4, "electronic_permittivity": 8.37, "ionic_permittivity": 2.98, "refractive_index": 2.89, "principal_refractive_indices": [2.886, 2.897, 2.897], "birefringence": 0.011, "reflectance_below_the_gap": 0.237, "electronic_polarisability_Å3_per_formula_unit": 58.8, "static_permittivity_tensor": [[11.1, 0, 0], [0, 11.1, 0], [0, 0, 11.9]], "electronic_permittivity_tensor": [[8.39, 0, 0], [0, 8.39, 0], [0, 0, 8.33]], "born_charges_e": [{"site": "Zn", "mean": 1.98, "tensor": [[2.0, -0.03, 0.24], [-0.04, 1.98, 0.09], [0.05, -0.25, 1.96]]}, {"site": "In1", "mean": 2.69, "tensor": [[2.6, 0.44, 0], [-0.44, 2.6, 0], [0, 0, 2.88]]}, {"site": "In2", "mean": 2.71, "tensor": [[2.59, -0.43, 0], [0.43, 2.59, 0], [0, 0, 2.96]]}, {"site": "Te1", "mean": -2.02, "tensor": [[-1.96, 0.01, 0], [-0.01, -1.96, 0], [0, 0, -2.15]]}, {"site": "Te2", "mean": -2.12, "tensor": [[-2.04, 0.02, 0], [-0.02, -2.04, 0], [0, 0, -2.27]]}, {"site": "Te3", "mean": -1.74, "tensor": [[-2.01, -0.04, 0], [0.04, -2.01, 0], [0, 0, -1.21]]}, {"site": "Te4", "mean": -1.82, "tensor": [[-2.08, -0.61, 0.34], [-0.6, -1.36, -0.48], [0.19, -0.35, -2.03]]}], "infrared_active_frequencies_cm-1": [36, 49, 52, 57, 67, 76, 103, 124, 131, 133, 140, 144, 157, 162, 162, 167, 169, 176, 200, 200], "permittivity_that_each_adds": [0.0, 0.02, 0.06, 0.28, 0.0, 0.06, 0.0, 0.03, 0.03, 0.03, 0.1, 0.48, 0.47, 0.0, 0.16, 0.17, 0.7, 0.05, 0.22, 0.1], "other_optical_frequencies_cm-1": [], "highest_polar_longitudinal_frequency_cm-1": 206}, "structure": {"cell": {"a": 7.488, "c": 21.419}, "sites": [["Zn", "9b", 0.0026, 0.3141, 0], ["In", "3a", 0, 0, 0.1635], ["In", "3a", 0, 0, 0.4965], ["Te", "3a", 0, 0, 0.2959], ["Te", "3a", 0, 0, 0.6279], ["Te", "3a", 0, 0, 0.949], ["Te", "9b", 0.0006, 0.296, 0.7892]], "relaxed_in": "r²SCAN+rVV10", "starting_structure": "a calculated one, made by putting other elements into a structure from the Materials Project or the Crystallography Open Database and relaxing it with the learned potential PET-OMat"}, "ground_state": {"method": "r²SCAN+rVV10", "program": "dft", "energy_above_hull_meV_per_atom": 19, "magnetic_order": "none"}, "notes_on_the_results": {"notes": ["The least direct gap is only 1.21 eV in r²SCAN+rVV10, whose gaps are usually too narrow, so the electronic permittivity and the figures that grow with it may be too large. In our tests r²SCAN's ε∞ was 7% above measurement in GaAs, but 29% in Cu₂O, whose band edge has d states.", "Of the 2.98 that the ions add to the mean permittivity, 0.70 comes from the vibration at 169 cm⁻¹ (kinetic energy 56% In and 42% Te), 0.48 from that at 144 cm⁻¹ (50% Te and 49% Zn) and 0.47 from that at 157 cm⁻¹ (48% Zn, 40% Te and 12% In). The lowest vibration that adds 0.1 or more is at 57 cm⁻¹ (69% Te, 19% In and 12% Zn), and adds 0.28. The polar vibrations' mean frequency, weighted by what each adds and taken over inverse squares, is 121 cm⁻¹. That leaves out those under 57 cm⁻¹, which together add only 0.09.", "The lowest optical vibration's kinetic energy is 60% Te, 21% In and 19% Zn, and the highest one's 81% Zn and 18% Te."]}, "run_times": {"this_property": ["r²SCAN+rVV10 finite-difference Γ-point phonons with their ground state (11 atoms, 81 k-points): 8.0 min on 4 vCPUs (Intel Xeon 6975P-C).", "r²SCAN DFPT permittivity and Born charges with their ground state (11 atoms, 81 k-points, 576-point k-mesh for the density and further k-points of its own for the field's response): 2.2 min on 16 vCPUs (Intel Xeon).", "Together these used 68 vCPU-minutes."]}}